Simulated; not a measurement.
{"formula": "Hf2In3", "space_group": "P4/m", "property": "optical response and colour of a metal", "method": {"name": "r²SCAN", "program": "dft", "known_error": "In our tests on 21 metals, its reflectance near 633 nm missed the measured one by 4 percentage points in the median, but by 19 to 28 in copper, TiN and AuAl₂, and in an earlier test by 38 in VN."}, "notes": ["The spectrum is that of independent particles, without local fields or spin–orbit coupling. The free electrons' damping isn't calculated, but taken as 0.1 eV. The transitions between bands are smeared by 0.1 eV, and their lifetimes, which would smooth peaks and dips, are left out.", "A reflectance is a flat surface's at normal incidence, and the colour is that of its mirror reflection in daylight. They and ε are means over polarisations. The film is free-standing and has that mean ε, and the sunlight is AM1.5G. The sphere is far smaller than the wavelength, and a value for a range is a mean over photon energy.", "The lowest plasmon is taken as the first energy at which ε₁ rises through zero with an ε₂ under 2, or under 5 if that zero is sharp. The strongest peak of energy loss can lie far higher. Over 8 eV ε₁ often grazes zero, so the plasmon can be many eV wide, and another zero could have counted. Its energy hasn't been tested against measurement."], "values": {"unscreened_plasma_energy_of_free_electrons_eV": 3.69, "least_unscreened_plasma_energy_over_polarisations_eV": 2.97, "polarisation_of_plasmon_and_onset": "across c", "lowest_plasmon_eV": 13.4, "interband_onset_eV": null, "reflectance_percent": {"450 nm": 54, "550 nm": 52, "633 nm": 53, "650 nm": 53}, "permittivity_at_633_nm": {"ε1": 5.2, "ε2": 23}, "interband_ε2": {"0.5 eV": 56, "0.75 eV": 38, "1 eV": 29, "1.25 eV": 26, "1.5 eV": 23, "2 eV": 23, "3 eV": 19, "5 eV": 10}, "colour_CIELAB": {"L*": 77, "a*": 1, "b*": -1, "C*": 2}, "sunlight_absorbed_by_an_opaque_piece_percent": 44, "daylight_through_a_10_nm_film_percent": 20, "width_of_hyperbolic_range_eV": 0.0, "absorption_of_a_small_sphere_in_water_um2_per_um3": {"400 to 700 nm": 11, "700 to 1350 nm": 5.0}, "mean_interband_ε2_from_800_to_2500_nm": 32}, "structure": {"cell": {"a": 6.947, "c": 4.483}, "sites": [["Hf", "4j", 0.198, 0.3794, 0], ["In", "1a", 0, 0, 0], ["In", "1d", 0.5, 0.5, 0.5], ["In", "4k", 0.1046, 0.6856, 0.5]], "relaxed_in": "r²SCAN", "starting_structure": "a calculated one, made by putting other elements into a structure from the Materials Project or the Crystallography Open Database and relaxing it with the learned potential PET-OMat"}, "ground_state": {"method": "r²SCAN", "program": "dft", "energy_above_hull_meV_per_atom": 3, "magnetic_order": "none"}, "notes_on_the_results": {"notes": ["The free electrons' plasma energy is 3.69 eV (4.0 across c and 3.0 along c). The plasmon is given for light polarised across c, where the crystal conducts best. That polarisation's ε₁ first rises through zero at 1.05 eV, but with an ε₂ of 30 that is too damped to count as a plasmon. The lowest zero that is sharp, or has little loss, is the plasmon at 13.40 eV.", "For light polarised across c, the ε₂ of the transitions between bands is already over 1 at 0.3 eV, the lowest energy that is looked at, so no onset is given. A clear window, in which it stays under 1 just above the plasmon, is looked for only where the plasmon lies under 5 eV.", "At 633 nm, depending on the polarisation, it reflects 54% across c and 51% along c, a contrast of 3 points.", "The absorption of a small sphere of it in water has no strong, clear peak between 0.5 and 5 eV, but rises to 51 μm² per μm³ by 5 eV. The sphere's plasmon needs ε₁ near −3.5 and a small ε₂.", "From 0.44 eV to 1.05 eV, ε₁ is negative for one polarisation and positive for another, and that is the widest of several such stretches. But to count as hyperbolic it has to be larger in size than ε₂ in both, and no such range is 0.05 eV wide. Within that stretch it comes nearest at 0.56 eV, where ε is −34 + 61i across c and 11 + 51i along c."]}, "run_times": {"this_property": ["r²SCAN single point with independent-particle optics (10 atoms, 300 k-points, 150-point k-mesh for the optics, 175 bands, k·p interpolation between the k-points): 2.0 min on 4 vCPUs (AMD EPYC)."]}}